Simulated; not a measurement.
{"formula": "Rb2ZnCl4", "space_group": "Pnma", "property": "electric field gradients and quadrupole couplings", "method": {"name": "r²SCAN+rVV10", "program": "dft", "known_error": "In our tests on 74 crystals, 83 quadrupole couplings of various elements lay typically 10% from the measured ones, and within 25% four times in five, though small ones can be far off."}, "notes": ["The gradients are for atoms at rest. Vzz is the tensor's principal value of largest size. A coupling is the size of eQVzz/h, for the isotope's tabulated quadrupole moment Q (Stone, IAEA, INDC(NDS)-0833, 2021). A site's number counts its element's sites in the structure's order.", "The remaining notes are on the crystal's structure and ground state.", "The gap of a halide in r²SCAN+rVV10 is typically 25 to 35% too narrow, by our tests."], "caution": "Some of these results are doubtful; see the notes after them.", "structure": {"cell": {"a": 9.23, "b": 7.092, "c": 12.513}, "sites": [["Rb", "4c", 0.0201, 0.25, 0.1743], ["Rb", "4c", 0.3726, 0.25, 0.9128], ["Zn", "4c", 0.2737, 0.25, 0.5763], ["Cl", "4c", 0.0161, 0.25, 0.9088], ["Cl", "4c", 0.1853, 0.25, 0.4074], ["Cl", "8d", 0.1757, 0.506, 0.6541]], "relaxed_in": "r²SCAN+rVV10", "starting_structure": "a calculated one from the Materials Project"}, "values": {"sites": {"Rb1": {"Vzz_1e21_V_per_m2": -2.64, "asymmetry": 0.98, "isotope": "87Rb", "quadrupole_coupling_size_MHz": 8.52, "highest_NQR_line_MHz": 4.9}, "Rb2": {"Vzz_1e21_V_per_m2": 1.67, "asymmetry": 0.55, "isotope": "87Rb", "quadrupole_coupling_size_MHz": 5.39, "highest_NQR_line_MHz": 2.83}, "Zn": {"Vzz_1e21_V_per_m2": 0.9, "asymmetry": 0.85, "isotope": "67Zn", "quadrupole_coupling_size_MHz": 2.64, "highest_NQR_line_MHz": 0.716}, "Cl1": {"Vzz_1e21_V_per_m2": 10.6, "asymmetry": 0.02, "Vzz_axis": "towards a neighbouring Zn", "isotope": "35Cl", "quadrupole_coupling_size_MHz": 21.0, "highest_NQR_line_MHz": 10.5}, "Cl2": {"Vzz_1e21_V_per_m2": 9.48, "asymmetry": 0.1, "Vzz_axis": "towards a neighbouring Zn", "isotope": "35Cl", "quadrupole_coupling_size_MHz": 18.7, "highest_NQR_line_MHz": 9.38}, "Cl3": {"Vzz_1e21_V_per_m2": 9.24, "asymmetry": 0.09, "Vzz_axis": "towards a neighbouring Zn", "isotope": "35Cl", "quadrupole_coupling_size_MHz": 18.2, "highest_NQR_line_MHz": 9.14}}}, "ground_state": {"method": "r²SCAN+rVV10", "program": "dft", "energy_above_hull_meV_per_atom": 0, "magnetic_order": "none"}, "notes_on_the_results": {"notes": ["By Löwdin's projections, Cl1's p orbital along the axis of Vzz holds 1.81 electrons, and the two across it 1.96 each on average; Cl2's p orbital along the axis of Vzz holds 1.83 electrons, and the two across it 1.95 each on average; Cl3's p orbital along the axis of Vzz holds 1.82 electrons, and the two across it 1.95 each on average. These counts move charge from anions to cations, so they compare only between sites with like neighbours, and to about 0.03 electron. In our tests an imbalance of under 0.2 electron followed the gradient poorly.", "Where the asymmetry is near 1, Vzz's sign and axis say little."]}, "run_times": {"this_property": ["r²SCAN+rVV10 single point with electric field gradients (28 atoms, 48 k-points): 17 s on 16 vCPUs (AMD EPYC).", "r²SCAN+rVV10 single point (28 atoms, 48 k-points): 40 s on 16 vCPUs (Intel Xeon).", "Together these used 15 vCPU-minutes."]}}